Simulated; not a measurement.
{"formula": "GdNi(SO4)(OH)3", "space_group": "Pnma", "property": "band gap", "method": {"name": "HSE06, without phonons or spin–orbit coupling", "program": "dft", "known_error": "In our tests on 44 magnetic insulators of 3d metals, HSE06 missed the measured gap, mostly an edge of absorption, by 0.7 eV on average, and was usually too wide."}, "notes": ["Excitations within a partly filled d shell can absorb light far below this gap.", "HSE06 with spin–orbit coupling isn't set up here for magnets.", "Coordinates of k are in the reciprocal axes of the conventional cell.", "The remaining notes are on the crystal's structure and ground state.", "r²SCAN+U can choose the wrong magnetic order, or give one to a crystal that really has none."], "caution": "The crystal's structure or ground state is in some doubt; see the notes after the results.", "structure": {"cell": {"a": 7.069, "b": 7.233, "c": 10.366}, "sites": [["Gd", "4c", 0.2413, 0.25, 0.197], ["Ni", "4a", 0, 0, 0], ["H", "4c", 0.2273, 0.25, 0.9246], ["H", "8d", 0.0225, 0.0514, 0.7638], ["S", "4c", 0.1221, 0.25, 0.5537], ["O", "4c", 0.0547, 0.25, 0.4173], ["O", "4c", 0.1252, 0.25, 0.9875], ["O", "4c", 0.4636, 0.25, 0.8548], ["O", "8d", 0.0457, 0.5638, 0.8094], ["O", "8d", 0.2378, 0.0818, 0.5753]], "relaxed_in": "r²SCAN+U (U = 2.4 eV on Ni)", "starting_structure": "a measured one from the Crystallography Open Database"}, "values": {"band_gap_eV": 5.64, "gap_type": "indirect, but nearly direct", "valence_top_at": "Γ", "conduction_bottom_at": "zone-boundary point k = (0.5, 0.5, 0)", "least_direct_gap_eV": 5.65, "least_direct_gap_at": "Γ", "band_gap_with_spin_orbit_eV": null, "sizes_of_the_largest_moments_within_atomic_spheres_μB": {"Gd": 6.89, "Ni": 1.72}}, "ground_state": {"method": "r²SCAN+U", "program": "dft", "energy_above_hull_meV_per_atom": 0, "band_gap_eV": 3.98, "magnetic_order": "antiferromagnetic", "kind_of_order_is_decided_in_this_method": false}, "notes_on_the_results": {"notes": ["The remaining notes are on the crystal's structure and ground state.", "The magnetic order is undecided, since the lowest states are too close to rank with confidence.", "In rougher runs, whose k-points may differ, another magnetic order lies only 1.9 meV per Gd or Ni atom above the one that is given, and has a gap in r²SCAN+U that is about 0.4 eV narrower."]}, "run_times": {"this_property": ["HSE06 single point with band energies (52 atoms, 18 k-points, bands at 6 k-points, spin-polarised): 2.5 min on 32 vCPUs (AMD EPYC)."]}}